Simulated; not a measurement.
{"formula": "Zn2SeS", "space_group": "P3m1", "property": "Seebeck coefficient against doping and temperature", "of": {"carriers": "holes"}, "method": {"name": "Boltzmann equation at a constant relaxation time, on r²SCAN's bands with spin–orbit coupling", "program": "The DFT code and BoltzTraP2 26.3.1"}, "notes": ["BoltzTraP2 interpolated the bands from 113 k-points that symmetry leaves distinct, and misses further points near the edges by about 1 meV.", "Each mass is that of one parabolic band with as many holes and the same conductivity or Seebeck coefficient.", "The values without an axis are for grains of all orientations side by side.", "While one sign of carrier conducts, the coefficient depends on how the relaxation time changes with energy, and not on its length. The second set of values has scattering in proportion to the density of states, which in doped crystals missed measurements by more, nearly always falling short, and sometimes had the wrong sign.", "Doping only moves the Fermi level in the static crystal's bands, which is crude at 10²¹ per cm³. Phonon drag and polarons are left out, and whether the crystal can be so doped or so heated isn't calculated.", "The remaining notes are on the crystal's structure and ground state.", "The gap in r²SCAN is typically 20 to 30% too narrow, by our tests."], "caution": "Some of these results are doubtful; see the notes after them.", "structure": {"cell": {"a": 3.903, "c": 6.411}, "sites": [["Zn", "1a", 0, 0, 0], ["Zn", "1b", "1/3", "2/3", 0.4775], ["Se", "1a", 0, 0, 0.6166], ["S", "1b", "1/3", "2/3", 0.1136]], "relaxed_in": "r²SCAN", "starting_structure": "a calculated one from the Open Quantum Materials Database"}, "values": {"net_doping_per_cm3": [1e+18, 1e+19, 1e+20, 1e+21], "seebeck_coefficient_microvolt_per_K": {"300 K": [436, 246, 110, 45], "600 K": [573, 378, 206, 87], "900 K": [656, 459, 272, 123]}, "seebeck_coefficient_with_scattering_by_density_of_states_microvolt_per_K": {"300 K": [356, 169, 40, 25], "600 K": [471, 277, 111, 46], "900 K": [549, 353, 173, 68]}, "seebeck_coefficient_by_axis_microvolt_per_K": {"a": {"300 K": [432, 243, 107, 46], "600 K": [570, 375, 205, 87], "900 K": [654, 458, 272, 122]}, "c": {"300 K": [470, 280, 131, 38], "600 K": [594, 398, 216, 83], "900 K": [666, 468, 278, 130]}}, "conductivity_over_relaxation_time_1e18_per_ohm_m_s": {"300 K": [0.044, 0.42, 3.1, 25], "600 K": [0.033, 0.32, 2.9, 25], "900 K": [0.028, 0.28, 2.7, 24]}, "conductivity_over_relaxation_time_by_axis_1e18_per_ohm_m_s": {"a": {"300 K": [0.06, 0.57, 4.1, 33], "600 K": [0.043, 0.42, 3.8, 32], "900 K": [0.037, 0.37, 3.6, 32]}, "c": {"300 K": [0.012, 0.12, 1.2, 9.2], "600 K": [0.011, 0.11, 1.1, 9.1], "900 K": [0.011, 0.1, 1.0, 9.2]}}, "fermi_level_below_the_valence_band_top_eV": {"300 K": [-0.07, 0.0, 0.09, 0.3], "600 K": [-0.21, -0.08, 0.05, 0.29], "900 K": [-0.37, -0.19, 0.0, 0.27]}, "conductivity_mass_in_electron_masses": {"300 K": [0.64, 0.67, 0.9, 1.1], "600 K": [0.87, 0.88, 0.97, 1.1], "900 K": [0.99, 1.0, 1.0, 1.2]}, "seebeck_mass_in_electron_masses": {"300 K": [0.64, 0.66, 0.87, 1.5], "600 K": [0.92, 0.94, 1.1, 1.5], "900 K": [1.2, 1.2, 1.3, 1.6]}, "highest_power_factor_over_relaxation_time_1e10_W_per_m_K2_s": {"300 K": 6.0, "600 K": 19, "900 K": 37}, "doping_at_that_power_factor_per_cm3": {"300 K": 5e+20, "600 K": 7e+20, "900 K": 1e+21}, "seebeck_coefficient_at_that_power_factor_microvolt_per_K": {"300 K": 66, "600 K": 105, "900 K": 123}, "with_a_coefficient_of_at_least_100_microvolt_per_K": {"highest_power_factor_over_relaxation_time_1e10_W_per_m_K2_s": {"300 K": 4.1}, "doping_at_that_power_factor_per_cm3": {"300 K": 1e+20}, "seebeck_coefficient_at_that_power_factor_microvolt_per_K": {"300 K": 100}}, "gap_of_these_bands_eV": 1.98}, "ground_state": {"method": "r²SCAN", "program": "dft", "energy_above_hull_meV_per_atom": 16, "magnetic_order": "none"}, "notes_on_the_results": {"notes": ["The bands have a gap of 1.98 eV, against a gap of 2.08 eV without spin–orbit coupling.", "Within 0.3 eV of their top, the valence bands have maxima at Γ (one valley) and at Γ (one valley, 0.15 eV lower).", "The highest power factor is sought among the dopings of 10¹⁷ to 10²¹ per cm³ that give the coefficient the carriers' own sign, and leave the Fermi level within 0.5 eV of the gap. At 900 K it is still rising at one of those limits. At 300 K its coefficient is under 100 μV/K in size, so the carriers' own conduction of heat would leave a poor thermoelectric.", "The remaining notes are on the crystal's structure and ground state.", "Another structure of this formula, one from the Materials Project in space group P-4m2, lies 6 meV per atom below the crystal."], "on_the_method": {"known_error": "In our only tests with gaps over 1 eV in r²SCAN, on three oxides and TiCoSb, whose gaps reach 2.2 eV, it fell short of all 14 measured coefficients, typically by a third."}}, "run_times": {"this_property": ["r²SCAN+SOC single point with band energies, 4 runs (4 atoms, 144 k-points): from 9 s (bands at 3 k-points) to 19 s (bands at 55 k-points) on 4 vCPUs (AMD EPYC), summing to 62 s.", "BoltzTraP2, band interpolation and Boltzmann transport (4 atoms, 12 bands, 113 irreducible k-points): 17 s on 4 vCPUs (Intel Xeon).", "BoltzTraP2, band interpolation and search for valleys (4 atoms, 12 bands, 113 irreducible k-points): 17 s on 4 vCPUs (Intel Xeon).", "Together these used 6.4 vCPU-minutes."]}}